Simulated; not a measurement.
{"formula": "C10H22O2", "space_group": "P2_1/c", "property": "band gap under pressure", "method": {"name": "r²SCAN+rVV10, from cells of slightly less and more volume with the shape and atoms relaxed, at 0 K", "program": "dft", "known_error": "In our tests of r²SCAN on nine mostly stiff crystals without moments, the gap's dE/d ln V was on average 1.0 eV from the measured one and its dE/dP 7 meV per GPa, though a soft crystal's error per GPa can be many times that."}, "notes": ["Its molecules, chains or layers are only weakly bound to one another, so the modulus, and any slope per GPa, is rough.", "The remaining notes are on the crystal's structure and ground state.", "In a crystal of molecules, the gap in r²SCAN+rVV10 was typically 35 to 45% narrower than by G₀W₀ in our tests."], "values": {"gap_slope_with_pressure_meV_per_GPa": 133, "gap_slope_with_log_volume_eV": -1.76, "least_direct_gap_slope_with_log_volume_eV": -2.58, "hydrostatic_bulk_modulus_GPa": 13.3}, "structure": {"cell": {"a": 4.669, "b": 5.028, "c": 20.583, "beta": 94.04}, "sites": [["C", "4e", 0.0498, 0.1343, 0.0135], ["C", "4e", 0.2682, 0.1133, 0.0718], ["C", "4e", 0.3105, 0.1294, 0.3188], ["C", "4e", 0.3693, 0.1174, 0.5982], ["C", "4e", 0.4089, 0.6398, 0.8442], ["H", "4e", 0.0258, 0.2697, 0.2525], ["H", "4e", 0.1365, 0.749, 0.4728], ["H", "4e", 0.1424, 0.25, 0.9749], ["H", "4e", 0.1764, -0.0002, 0.1109], ["H", "4e", 0.2185, 0.2445, 0.3577], ["H", "4e", 0.1845, 0.0034, 0.613], ["H", "4e", 0.222, 0.7477, 0.3584], ["H", "4e", 0.4539, 0.5021, 0.558], ["H", "4e", 0.4944, 0.2427, 0.3029], ["H", "4e", 0.4584, 0.0024, 0.559], ["H", "4e", 0.5007, 0.748, 0.3051], ["O", "4e", 0.1003, 0.0939, 0.2657]], "relaxed_in": "r²SCAN+rVV10", "starting_structure": "a measured one from the Crystallography Open Database"}, "ground_state": {"method": "r²SCAN+rVV10", "program": "dft", "energy_above_hull_meV_per_atom": 69, "band_gap_eV": 6.26, "magnetic_order": "none"}, "notes_on_the_results": {"notes": ["With 2% less and more volume (steps of 0.02 in ln V), and the shape and atoms relaxed, the pressure changes by +0.29 and −0.24 GPa, which is a bulk modulus of 13.3 GPa. Each 1% of volume changes a by 0.32%, b by 0.28% and c by 0.43%, and the angles too.", "The r²SCAN+rVV10 gap changes by +35 meV when squeezed and by −35 meV when stretched, so dE/d ln V is −1.76 eV and dE/dP is 132.6 meV per GPa.", "The least direct gap changes by +53 meV when squeezed and by −51 meV when stretched, so its dE/d ln V is −2.58 eV and its dE/dP is 195.0 meV per GPa.", "The remaining notes are on the crystal's structure and ground state.", "Its volume ends 10% smaller than in the measured structure from which it began. The calculation leaves out thermal and zero-point expansion."]}, "run_times": {"this_property": ["r²SCAN+rVV10 relaxation in a fixed cell, 9 runs (68 atoms, 84 k-points): from 13 s (4 steps) to 53 s (6 steps) on 16 vCPUs, summing to 3.7 min.", "r²SCAN+rVV10 single point with band energies, 3 runs (68 atoms, 24 k-points, bands at 39 k-points): 7 to 26 s each on 16 vCPUs, summing to 53 s.", "Together these used 73 vCPU-minutes."]}}